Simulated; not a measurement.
{"formula": "Hf3Ni3As4", "space_group": "I-43d", "property": "relaxed structure and formation energy", "method": {"name": "r²SCAN", "program": "dft", "known_error": "On compounds other than oxides and halides in our tests, it missed measured formation enthalpies by 0.06 eV per atom and volumes by 1.6% on average. Its competing phases and elements may have used any of our builds. Put on one zero, their energies agreed within 0.13 meV per atom in nine of ten, but about one magnetic run in fifty ended in another state."}, "notes": ["A learned potential took the relaxation's first steps, and DFT finished it. No distortion of lower symmetry was looked for, except any that an order of spins or orbitals brings, so the crystal may be unstable against one.", "The values with spin–orbit coupling rest on a further run, with no atom moved. All the others leave it out.", "The hull is built from a list of measured and predicted phases of these elements, in the same method. Most of those were relaxed by a learned potential and then loosely by DFT, which in a few left the potential's cell as it was.", "In our tests the cohesive energies of 22 transition metals missed by 0.4 eV per atom on average, and a compound carries its elements' errors in proportion.", "The formation energy is relative to hcp Hf, ferromagnetic fcc Ni and black As (not its usual form).", "Our list of phases has no other structure of this formula, so none was compared."], "structure": {"cell": {"a": 8.585}, "sites": [["Hf", "12a", 0.375, 0, 0.25], ["Ni", "12b", 0.875, 0, 0.25], ["As", "16c", 0.0802, 0.0802, 0.0802]], "relaxed_in": "r²SCAN", "before_relaxation": {"source": "a calculated one from the Alexandria database", "space_group": "I-43d", "cell": {"a": 8.635}, "sites": [["Hf", "12a", 0.375, 0, 0.25], ["Ni", "12b", 0.875, 0, 0.25], ["As", "16c", 0.0821, 0.0821, 0.0821]]}}, "values": {"formation_energy_eV_per_atom": -0.851, "energy_above_hull_meV_per_atom": 0, "cohesive_energy_eV_per_atom": 5.3, "band_gap_eV": 1.02, "gap_is_direct": false, "least_direct_gap_eV": 1.16, "density_g_per_cm3": 10.62, "volume_Å3_per_atom": 15.82, "magnetic_order": "none", "formation_energy_with_spin_orbit_eV_per_atom": -0.848, "band_gap_with_spin_orbit_eV": 0.99, "least_direct_gap_with_spin_orbit_eV": 1.13, "dimensions_of_bonding": 3, "is_polar": false, "nearest_neighbours_Å": {"Ni–As": 2.39, "Hf–Ni": 2.63}, "neighbours": {"Hf": "4 Ni at 2.63 Å and 8 As (4 at 2.94 and 4 at 3.00 Å)", "Ni": "4 As at 2.39 Å and 4 Hf at 2.63 Å", "As": "3 Ni at 2.39 Å and 6 Hf (3 at 2.94 and 3 at 3.00 Å)"}, "lowest_mixture_of_other_formulas": [{"formula": "Hf2Ni3As3", "space_group": "Pnma", "share_of_atoms": 0.8, "formation_energy_eV_per_atom": -0.76, "structure_is_from": "the Materials Project"}, {"formula": "HfAs", "space_group": "P6_3/mmc", "share_of_atoms": 0.2, "formation_energy_eV_per_atom": -1.151, "structure_is_from": "the Materials Project"}], "energy_above_that_mixture_meV_per_atom": -14}, "notes_on_the_results": {"notes": ["Through its 8 As, Hf shares faces with 8 Hf and 4 Ni, edges with 4 Hf and 2 Ni, and corners with 8 Hf and 8 Ni. Through its 4 As, Ni shares faces with 4 Hf, edges with 2 Hf, and corners with 8 Hf and 8 Ni (Ni–As–Ni 114°).", "The relaxed crystal is itself among the listed phases, one from Alexandria.", "No moments survive from a start with parallel spins.", "The band gap is indirect, from a point near k = (0.28, 0.28, 0) to Γ. At their nearest, the two edges' k-points lie 0.29 Å⁻¹ apart. The least direct gap lies at a point near k = (0.21, 0.02, 0). Here k is in the reciprocal axes of the conventional cell.", "At its size, the gap in r²SCAN is typically 20 to 40% too narrow, by our tests, and can be under half the real one."]}, "run_times": {"relaxation_and_ground_state": ["The learned potential PET-OMat, first guess at the structure, which DFT may not use (20 atoms): 9 s on 4 vCPUs (Intel Xeon).", "r²SCAN single point, 3 runs (20 atoms): from 10 s (3×3×3 k-mesh) to 24 s (5×5×5 k-mesh) on 4 vCPUs (AMD EPYC), summing to 57 s.", "r²SCAN relaxation (20 atoms, 3×3×3 k-mesh, 5 steps): 20 s on 4 vCPUs (AMD EPYC).", "r²SCAN single point with band energies, 4 runs (20 atoms, 3×3×3 k-mesh): from 21 s (bands at 11 k-points) to 53 s (bands at 28 k-points) on 4 vCPUs (AMD EPYC), summing to 2.5 min.", "r²SCAN+SOC single point with band energies, 2 runs (20 atoms, 3×3×3 k-mesh, bands at 10 k-points): 32 to 36 s each on 16 vCPUs (AMD EPYC).", "Together these used 34 vCPU-minutes."]}}